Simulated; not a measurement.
{"series": "Selective deposition: BuPO₃H₂ [butylphosphonic acid] on each surface", "what_changes": "the surface", "about": "These values are gathered from the members' own records, and the series may have further members that aren't given here. A pair of members is compared in the methods that have both. The methods disagree on it if two put it in opposite orders, each by more than any stated margin, and it's otherwise too close to tell if one is within that margin. Signs are counted likewise. A percentage is null where the mean size is within the margin. Agreement between methods doesn't show that they're right.", "quantities": [{"quantity": "the whole molecule's adsorption energy, in eV", "methods_and_checks": ["Plane-wave PAW DFT on slabs in the DFT code. Learned potentials proposed the structures, r²SCAN+rVV10 converged them, and any other method is a single point on those. Energies have no zero-point terms. The fastest of the searched reactions is taken for each member, by transition-state theory at 250 °C and 10 Pa, so its sort can change along the series. No rate can exceed the gas's collisions with a site. A star marks what is bound to the surface, and an amorphous face is one small patch, whose sites may not be typical. A product can fall back until its by-product leaves, or until a further step uses it up, which is assumed to take a second. An H atom that splits off an arriving molecule on a metal is assumed not to return. This method's transition states missed our check against measurements: r²SCAN+rVV10 put 18 of 19, mostly of small molecules on silicon and metals, lower against the gas than experiments do, and was off by 0.38 eV on average (76% of their mean size, or 3.7 decades in a rate at 250 °C), and rev-vdW-DF2 by 0.30 eV (59%). A second check judged r²SCAN+rVV10's mean errors by pass marks that we fixed beforehand. Its measurements are mostly of small molecules, and its desorptions mostly of weakly bound ones, near 200 K. The 55 free-energy barriers to desorption from metals were 22% off, mostly too high, which passes, but is no better than guessing one value for all (rev-vdW-DF2 was 30% off, mostly too low, and misses). Without Au and Ag r²SCAN+rVV10's error is 32%, which would miss. The 31 on bare oxides and graphite were 18% off, which passes (rev-vdW-DF2 was 29% off, and misses). The 20 prefactors of desorption were 1.5 decades off, mostly too high, which only just passes, but is no better than guessing one value for all. The 16 free-energy barriers to a first reaction on metals were 26% off, mostly too low, which misses (rev-vdW-DF2 was 26% off, mostly too low, and misses). The 14 free-energy barriers to a layer's decomposition on metals were 51% off, mostly too high, which misses, and is no better than guessing one value for all (rev-vdW-DF2 was 50% off, and misses). The worst was four times too high, in a perfect layer that left its fragments no free site, and 3 more layers gave no value. The 10 chances that a precursor reacts at a collision were 4.2 decades off, too high in 8, which misses, and is no better than guessing one value for all (rev-vdW-DF2 was 4.0 decades off, too high in 8, and misses). About half of those references are our estimates from the dose that saturates a face, whereas the calculation is for its best site. The 12 chances that H₂ or CH₄ reacts at a collision with a metal were 1.6 decades off, too high in 12, which passes (rev-vdW-DF2 was 1.0 decades off, too high in 10, and passes). The 43 full layers' densities were 27% off, which misses. On metals the outcome was right for 42 of 43 molecules that react on heating, and 18 of 27 that leave whole, which misses. Another 5 of its slowest cases hadn't ended. No rate was checked for a precursor of Mo, Ru or Hf, on a native oxide, or for any precursor on a layer. These are calculated steps on ideal slabs, and no forecast of whether or where a film grows, even where the methods agree. A rule that we built on such steps called 22 of 50 published cases of selective deposition rightly (44%), where always saying “no selectivity” gets 25."], "members": [{"member": "AlN(0001), with NH₂ on three in four of the top Al atoms and NH₃ on the rest", "r²SCAN+rVV10": -1.08, "rev-vdW-DF2": -0.94, "optB88-vdW": -1.06, "HSE06-D3(BJ)": -1.07, "ωB97M-V": -1.01}, {"member": "Cu₂O(100) with 5.6 bridging OH per nm² (a model of copper's native oxide)", "r²SCAN+rVV10": -1.66, "rev-vdW-DF2": -1.38, "optB88-vdW": -1.58, "HSE06-D3(BJ)": -1.69}, {"member": "Si(100)-(2×1), with one H on each dimer atom", "note": "Our H-terminated Si(100) is taken to keep all its H, but a dimer's loss of H₂ costs only 2.2 eV on average in r²SCAN+rVV10. So a hot face has some bare dimers, whose reactions are left out, and can outweigh those that are given.", "r²SCAN+rVV10": -0.67, "rev-vdW-DF2": -0.65, "optB88-vdW": -0.83, "HSE06-D3(BJ)": -0.8, "ωB97M-V": -0.8}, {"member": "TiN(111), with a full layer of O in the places of the next N, and H on one O in three", "note": "Our oxidised TiN ends in a closed, ordered layer, in which each O is bonded to three Ti, with no terminal OH or open Ti. In r²SCAN+rVV10 at 250 °C, eight inhibitors reacted 3 to 26 decades more slowly on it than on our amorphous TiO₂, so a real, disordered oxide on TiN may be far more reactive.", "r²SCAN+rVV10": -1.62, "rev-vdW-DF2": -1.5, "optB88-vdW": -1.61}, {"member": "a disordered RuO₂ layer on Ru(0001), with 3.8 OH per nm² (a model of ruthenium's native oxide)", "note": "The search for poses also met a reacted state (BuPO₃H₂ → PC₄H₁₀O₃* + H*) at about -2.7 eV in r²SCAN+rVV10, below the bound molecule and every product on the surface that is given. No path to it is given, so the molecule may be held more firmly than these values and rates suggest.", "r²SCAN+rVV10": -2.25, "rev-vdW-DF2": -1.76, "optB88-vdW": -2.08}, {"member": "amorphous Al₂O₃ with 7.2 OH per nm²", "r²SCAN+rVV10": -2.61, "rev-vdW-DF2": -2.4, "optB88-vdW": -2.61, "HSE06-D3(BJ)": -2.58, "ωB97M-V": -2.54}, {"member": "amorphous MoO₃ with 4.1 OH per nm² (a model of molybdenum's native oxide)", "note": "D3's coefficients for Mo switch near these structures, by a step of about 0.17 eV for each such atom, so HSE06-D3(BJ)'s values are less sure.", "r²SCAN+rVV10": -1.81, "rev-vdW-DF2": -1.67, "optB88-vdW": -1.88, "HSE06-D3(BJ)": -1.7, "ωB97M-V": -1.63}, {"member": "amorphous SiO₂ with 4.1 OH per nm²", "r²SCAN+rVV10": -1.62, "rev-vdW-DF2": -1.52, "optB88-vdW": -1.73, "HSE06-D3(BJ)": -1.7, "ωB97M-V": -1.57}, {"member": "amorphous Ta₂O₅ with 4.7 OH per nm²", "r²SCAN+rVV10": -2.28, "rev-vdW-DF2": -2.03, "optB88-vdW": -2.25, "HSE06-D3(BJ)": -2.28, "ωB97M-V": -2.26}, {"member": "amorphous TiO₂ with 4.1 OH per nm²", "r²SCAN+rVV10": -2.2, "rev-vdW-DF2": -1.96, "optB88-vdW": -2.23, "HSE06-D3(BJ)": -2.33, "ωB97M-V": -2.18}, {"member": "amorphous WO₃ with 4.1 OH per nm² (a model of tungsten's native oxide)", "note": "D3's coefficients for W switch near these structures, by a step of about 0.13 eV for each such atom, so HSE06-D3(BJ)'s values are less sure.", "r²SCAN+rVV10": -1.66, "rev-vdW-DF2": -1.57, "optB88-vdW": -1.75, "HSE06-D3(BJ)": -1.62, "ωB97M-V": -1.56}, {"member": "bare C54-TiSi₂(001)", "r²SCAN+rVV10": -2.43, "rev-vdW-DF2": -2.37, "optB88-vdW": -2.42}, {"member": "bare Co(0001)", "note": "Its cell is the wider one.", "r²SCAN+rVV10": -1.75, "rev-vdW-DF2": -1.25, "optB88-vdW": -1.36}, {"member": "bare Cu(111)", "note": "Its cell is the wider one.", "r²SCAN+rVV10": -1.35, "rev-vdW-DF2": -1.03, "optB88-vdW": -1.18}, {"member": "bare Mo(110)", "r²SCAN+rVV10": -2.02, "rev-vdW-DF2": -1.75, "optB88-vdW": -1.84}, {"member": "bare Pt(111)", "r²SCAN+rVV10": -1.63, "rev-vdW-DF2": -1.27, "optB88-vdW": -1.41}, {"member": "bare Ru(0001)", "r²SCAN+rVV10": -1.78, "rev-vdW-DF2": -1.46, "optB88-vdW": -1.57}, {"member": "bare TiN(100)", "note": "The bound molecule's P has become five-fold, by a covalent bond to the face's N. The binding includes that addition, and no barrier to it was searched for.", "r²SCAN+rVV10": -1.8, "rev-vdW-DF2": -1.46, "optB88-vdW": -1.58}, {"member": "bare W(110)", "r²SCAN+rVV10": -2.02, "rev-vdW-DF2": -1.74, "optB88-vdW": -1.84}, {"member": "bare cubic TaN(100), distorted", "note": "The bound molecule's P has become five-fold, by a covalent bond to the face's N. The binding includes that addition, and no barrier to it was searched for. Our TaN(100) has only three planes, which may be too few. ", "r²SCAN+rVV10": -2.79, "rev-vdW-DF2": -2.43, "optB88-vdW": -2.55}, {"member": "hydroxylated monoclinic ZrO₂(-111), with 4.5 bridging OH per nm²", "note": "The face has rearranged under the bound molecule, in that 1 of its Zr–O bonds parted. The binding includes that, and no barrier to it was searched for.", "r²SCAN+rVV10": -2.47, "rev-vdW-DF2": -2.23, "optB88-vdW": -2.44, "HSE06-D3(BJ)": -2.69, "ωB97M-V": -2.45}, {"member": "methylated amorphous SiO₂ (a model of SiOCH), with 2.8 Si–CH₃ and 1.4 OH per nm²", "r²SCAN+rVV10": -1.29, "optB88-vdW": -1.42, "HSE06-D3(BJ)": -1.35, "ωB97M-V": -1.29}, {"member": "wurtzite CoO(0001) with 5.7 bridging OH per nm² (a model of cobalt's native oxide)", "note": "On the cobalt oxide, rev-vdW-DF2 and optB88-vdW nearly close the slab's gap (to 0.1 and 0.2 eV, against 0.9 in r²SCAN+rVV10 and 2.6 in HSE06-D3(BJ)), so their values there deserve less trust. For two layers' loss by heat they put the products 0.4 to 1.1 eV (18 to 36%) below r²SCAN+rVV10's, where HSE06-D3(BJ) put them 0.3 eV above.", "r²SCAN+rVV10": -2.22, "rev-vdW-DF2": -1.75, "optB88-vdW": -1.98, "HSE06-D3(BJ)": -2.17}]}, {"quantity": "the energy of the fastest reaction's top, from the reactants, in eV", "methods_and_checks": ["Plane-wave PAW DFT on slabs in the DFT code. Learned potentials proposed the structures, r²SCAN+rVV10 converged them, and any other method is a single point on those. Energies have no zero-point terms. The fastest of the searched reactions is taken for each member, by transition-state theory at 250 °C and 10 Pa, so its sort can change along the series. No rate can exceed the gas's collisions with a site. A star marks what is bound to the surface, and an amorphous face is one small patch, whose sites may not be typical. A product can fall back until its by-product leaves, or until a further step uses it up, which is assumed to take a second. An H atom that splits off an arriving molecule on a metal is assumed not to return. This method's transition states missed our check against measurements: r²SCAN+rVV10 put 18 of 19, mostly of small molecules on silicon and metals, lower against the gas than experiments do, and was off by 0.38 eV on average (76% of their mean size, or 3.7 decades in a rate at 250 °C), and rev-vdW-DF2 by 0.30 eV (59%). A second check judged r²SCAN+rVV10's mean errors by pass marks that we fixed beforehand. Its measurements are mostly of small molecules, and its desorptions mostly of weakly bound ones, near 200 K. The 55 free-energy barriers to desorption from metals were 22% off, mostly too high, which passes, but is no better than guessing one value for all (rev-vdW-DF2 was 30% off, mostly too low, and misses). Without Au and Ag r²SCAN+rVV10's error is 32%, which would miss. The 31 on bare oxides and graphite were 18% off, which passes (rev-vdW-DF2 was 29% off, and misses). The 20 prefactors of desorption were 1.5 decades off, mostly too high, which only just passes, but is no better than guessing one value for all. The 16 free-energy barriers to a first reaction on metals were 26% off, mostly too low, which misses (rev-vdW-DF2 was 26% off, mostly too low, and misses). The 14 free-energy barriers to a layer's decomposition on metals were 51% off, mostly too high, which misses, and is no better than guessing one value for all (rev-vdW-DF2 was 50% off, and misses). The worst was four times too high, in a perfect layer that left its fragments no free site, and 3 more layers gave no value. The 10 chances that a precursor reacts at a collision were 4.2 decades off, too high in 8, which misses, and is no better than guessing one value for all (rev-vdW-DF2 was 4.0 decades off, too high in 8, and misses). About half of those references are our estimates from the dose that saturates a face, whereas the calculation is for its best site. The 12 chances that H₂ or CH₄ reacts at a collision with a metal were 1.6 decades off, too high in 12, which passes (rev-vdW-DF2 was 1.0 decades off, too high in 10, and passes). The 43 full layers' densities were 27% off, which misses. On metals the outcome was right for 42 of 43 molecules that react on heating, and 18 of 27 that leave whole, which misses. Another 5 of its slowest cases hadn't ended. No rate was checked for a precursor of Mo, Ru or Hf, on a native oxide, or for any precursor on a layer. These are calculated steps on ideal slabs, and no forecast of whether or where a film grows, even where the methods agree. A rule that we built on such steps called 22 of 50 published cases of selective deposition rightly (44%), where always saying “no selectivity” gets 25."], "members": [{"member": "AlN(0001), with NH₂ on three in four of the top Al atoms and NH₃ on the rest", "note": "BuPO₃H₂ → PC₄H₁₀O₃* + H*. A path with no barrier was found."}, {"member": "Cu₂O(100) with 5.6 bridging OH per nm² (a model of copper's native oxide)", "note": "OH* + BuPO₃H₂ → O₂P(OH)Bu* + H₂O.", "r²SCAN+rVV10": -1.17, "rev-vdW-DF2": -0.89, "optB88-vdW": -1.07, "HSE06-D3(BJ)": -1.12}, {"member": "Si(100)-(2×1), with one H on each dimer atom", "note": "Si–H* + BuPO₃H₂ → Si–O₂P(OH)Bu* + H₂. Our H-terminated Si(100) is taken to keep all its H, but a dimer's loss of H₂ costs only 2.2 eV on average in r²SCAN+rVV10. So a hot face has some bare dimers, whose reactions are left out, and can outweigh those that are given.", "r²SCAN+rVV10": 0.16, "rev-vdW-DF2": 0.17, "optB88-vdW": 0.04, "HSE06-D3(BJ)": 0.11, "ωB97M-V": 0.35}, {"member": "TiN(111), with a full layer of O in the places of the next N, and H on one O in three", "note": "OH* + BuPO₃H₂ → O₂P(OH)Bu* + H₂O. Its top is no saddle, but a structure on the way that stands in for one, so it's rough. Our oxidised TiN ends in a closed, ordered layer, in which each O is bonded to three Ti, with no terminal OH or open Ti. In r²SCAN+rVV10 at 250 °C, eight inhibitors reacted 3 to 26 decades more slowly on it than on our amorphous TiO₂, so a real, disordered oxide on TiN may be far more reactive.", "r²SCAN+rVV10": 0.79, "rev-vdW-DF2": 0.96, "optB88-vdW": 0.77}, {"member": "a disordered RuO₂ layer on Ru(0001), with 3.8 OH per nm² (a model of ruthenium's native oxide)", "note": "OH* + BuPO₃H₂ → O₂P(OH)Bu* + H₂O. In r²SCAN+rVV10 its products lie 0.69 eV above that top, which can matter more to its rate. The search for poses also met a reacted state (BuPO₃H₂ → PC₄H₁₀O₃* + H*) at about -2.7 eV in r²SCAN+rVV10, below the bound molecule and every product on the surface that is given. No path to it is given, so the molecule may be held more firmly than these values and rates suggest.", "r²SCAN+rVV10": -1.73, "rev-vdW-DF2": -1.18, "optB88-vdW": -1.48}, {"member": "amorphous Al₂O₃ with 7.2 OH per nm²", "note": "OH* + BuPO₃H₂ → O₂P(OH)Bu* + H₂O. In r²SCAN+rVV10 its products lie 0.72 eV above that top, which can matter more to its rate.", "r²SCAN+rVV10": -2.12, "rev-vdW-DF2": -1.9, "optB88-vdW": -2.11, "HSE06-D3(BJ)": -2.12, "ωB97M-V": -2.13}, {"member": "amorphous MoO₃ with 4.1 OH per nm² (a model of molybdenum's native oxide)", "note": "OH* + BuPO₃H₂ → O₂P(OH)Bu* + H₂O. A path with no barrier was found. Its path starts from a shallow minimum 0.39 eV above the bound molecule in r²SCAN+rVV10, so a molecule that has settled needs at least that much. Its rate has the by-product leave before the product takes its settled form, which has more bonds to the face. If the two go together, the reaction may last more readily than its rate says, by up to 2.0 decades in r²SCAN+rVV10 at 250 °C. D3's coefficients for Mo switch near these structures, by a step of about 0.17 eV for each such atom, so HSE06-D3(BJ)'s values are less sure."}, {"member": "amorphous SiO₂ with 4.1 OH per nm²", "note": "OH* + BuPO₃H₂ → O₂P(OH)Bu* + H₂O. Another reaction is quicker, but mostly turns back (BuPO₃H₂ → O₂P(OH)Bu* + H*, by O–H scission, opening one of the face's Si–O bonds).", "r²SCAN+rVV10": -0.66, "rev-vdW-DF2": -0.52, "optB88-vdW": -0.7, "HSE06-D3(BJ)": -0.65, "ωB97M-V": -0.61}, {"member": "amorphous Ta₂O₅ with 4.7 OH per nm²", "note": "BuPO₃H₂ → PC₄H₁₀O₃* + H*. A path with no barrier was found. Its path starts from a shallow minimum 0.23 eV above the bound molecule in r²SCAN+rVV10, so a molecule that has settled needs at least that much."}, {"member": "amorphous TiO₂ with 4.1 OH per nm²", "note": "OH* + BuPO₃H₂ → O₂P(OH)Bu* + H₂O. A path with no barrier was found. Bonds other than its own changed too, and the energies include that."}, {"member": "amorphous WO₃ with 4.1 OH per nm² (a model of tungsten's native oxide)", "note": "OH* + BuPO₃H₂ → O₂P(OH)Bu* + H₂O. Its top is no saddle, but a structure on the way that stands in for one, so it's rough. Another reaction is quicker, but mostly turns back (BuPO₃H₂ → PC₄H₁₁O₃(H)*, with what it took from the face in brackets). D3's coefficients for W switch near these structures, by a step of about 0.13 eV for each such atom, so HSE06-D3(BJ)'s values are less sure.", "r²SCAN+rVV10": -0.6, "rev-vdW-DF2": -0.44, "optB88-vdW": -0.66, "HSE06-D3(BJ)": -0.6, "ωB97M-V": -0.51}, {"member": "bare Co(0001)", "note": "BuPO₃H₂ → O₂P(OH)Bu* + H*, by O–H scission. Its cell is the wider one.", "r²SCAN+rVV10": -1.43, "rev-vdW-DF2": -0.93, "optB88-vdW": -1.02}, {"member": "bare Cu(111)", "note": "BuPO₃H₂ → O₂P(OH)Bu* + H*, by O–H scission. Its cell is the wider one.", "r²SCAN+rVV10": -0.72, "rev-vdW-DF2": -0.33, "optB88-vdW": -0.45}, {"member": "bare Mo(110)", "note": "BuPO₃H₂ → O₂P(OH)Bu* + H*, by O–H scission.", "r²SCAN+rVV10": -1.88, "rev-vdW-DF2": -1.63, "optB88-vdW": -1.7}, {"member": "bare Pt(111)", "note": "BuPO₃H₂ → O₂P(OH)Bu* + H*, by O–H scission.", "r²SCAN+rVV10": -0.97, "rev-vdW-DF2": -0.59, "optB88-vdW": -0.72}, {"member": "bare Ru(0001)", "note": "BuPO₃H₂ → O₂P(OH)Bu* + H*, by O–H scission.", "r²SCAN+rVV10": -1.52, "rev-vdW-DF2": -1.16, "optB88-vdW": -1.22}, {"member": "bare TiN(100)", "note": "BuPO₃H₂ → O₂P(OH)Bu* + H*, by O–H scission, with the H going to the face's N. A path with no barrier was found. The bound molecule's P has become five-fold, by a covalent bond to the face's N. The binding includes that addition, and no barrier to it was searched for."}, {"member": "bare W(110)", "note": "BuPO₃H₂ → O₂P(OH)Bu* + H*, by O–H scission.", "r²SCAN+rVV10": -1.95, "rev-vdW-DF2": -1.64, "optB88-vdW": -1.69}, {"member": "bare cubic TaN(100), distorted", "note": "BuPO₃H₂ → O₂P(OH)Bu* + H*, by O–H scission, with the H going to the face's N. A path with no barrier was found. The bound molecule's P has become five-fold, by a covalent bond to the face's N. The binding includes that addition, and no barrier to it was searched for. Our TaN(100) has only three planes, which may be too few. "}, {"member": "hydroxylated monoclinic ZrO₂(-111), with 4.5 bridging OH per nm²", "note": "OH* + BuPO₃H₂ → O₂P(OH)Bu* + H₂O. A path with no barrier was found. The face has rearranged under the bound molecule, in that 1 of its Zr–O bonds parted. The binding includes that, and no barrier to it was searched for."}, {"member": "methylated amorphous SiO₂ (a model of SiOCH), with 2.8 Si–CH₃ and 1.4 OH per nm²", "note": "OH* + BuPO₃H₂ → O₂P(OH)Bu* + H₂O.", "r²SCAN+rVV10": -0.51, "rev-vdW-DF2": -0.39, "optB88-vdW": -0.57, "HSE06-D3(BJ)": -0.5, "ωB97M-V": -0.51}, {"member": "wurtzite CoO(0001) with 5.7 bridging OH per nm² (a model of cobalt's native oxide)", "note": "OH* + BuPO₃H₂ → O₂P(OH)Bu* + H₂O. A path with no barrier was found. On the cobalt oxide, rev-vdW-DF2 and optB88-vdW nearly close the slab's gap (to 0.1 and 0.2 eV, against 0.9 in r²SCAN+rVV10 and 2.6 in HSE06-D3(BJ)), so their values there deserve less trust. For two layers' loss by heat they put the products 0.4 to 1.1 eV (18 to 36%) below r²SCAN+rVV10's, where HSE06-D3(BJ) put them 0.3 eV above."}]}, {"quantity": "the fastest reaction's effective free-energy barrier G at 250 °C and 10 Pa, in eV, such that its rate for a site is (kT/h) exp(−G/kT)", "methods_and_checks": ["Plane-wave PAW DFT on slabs in the DFT code. Learned potentials proposed the structures, r²SCAN+rVV10 converged them, and any other method is a single point on those. Energies have no zero-point terms. The fastest of the searched reactions is taken for each member, by transition-state theory at 250 °C and 10 Pa, so its sort can change along the series. No rate can exceed the gas's collisions with a site. A star marks what is bound to the surface, and an amorphous face is one small patch, whose sites may not be typical. A product can fall back until its by-product leaves, or until a further step uses it up, which is assumed to take a second. An H atom that splits off an arriving molecule on a metal is assumed not to return. This method's transition states missed our check against measurements: r²SCAN+rVV10 put 18 of 19, mostly of small molecules on silicon and metals, lower against the gas than experiments do, and was off by 0.38 eV on average (76% of their mean size, or 3.7 decades in a rate at 250 °C), and rev-vdW-DF2 by 0.30 eV (59%). A second check judged r²SCAN+rVV10's mean errors by pass marks that we fixed beforehand. Its measurements are mostly of small molecules, and its desorptions mostly of weakly bound ones, near 200 K. The 55 free-energy barriers to desorption from metals were 22% off, mostly too high, which passes, but is no better than guessing one value for all (rev-vdW-DF2 was 30% off, mostly too low, and misses). Without Au and Ag r²SCAN+rVV10's error is 32%, which would miss. The 31 on bare oxides and graphite were 18% off, which passes (rev-vdW-DF2 was 29% off, and misses). The 20 prefactors of desorption were 1.5 decades off, mostly too high, which only just passes, but is no better than guessing one value for all. The 16 free-energy barriers to a first reaction on metals were 26% off, mostly too low, which misses (rev-vdW-DF2 was 26% off, mostly too low, and misses). The 14 free-energy barriers to a layer's decomposition on metals were 51% off, mostly too high, which misses, and is no better than guessing one value for all (rev-vdW-DF2 was 50% off, and misses). The worst was four times too high, in a perfect layer that left its fragments no free site, and 3 more layers gave no value. The 10 chances that a precursor reacts at a collision were 4.2 decades off, too high in 8, which misses, and is no better than guessing one value for all (rev-vdW-DF2 was 4.0 decades off, too high in 8, and misses). About half of those references are our estimates from the dose that saturates a face, whereas the calculation is for its best site. The 12 chances that H₂ or CH₄ reacts at a collision with a metal were 1.6 decades off, too high in 12, which passes (rev-vdW-DF2 was 1.0 decades off, too high in 10, and passes). The 43 full layers' densities were 27% off, which misses. On metals the outcome was right for 42 of 43 molecules that react on heating, and 18 of 27 that leave whole, which misses. Another 5 of its slowest cases hadn't ended. No rate was checked for a precursor of Mo, Ru or Hf, on a native oxide, or for any precursor on a layer. These are calculated steps on ideal slabs, and no forecast of whether or where a film grows, even where the methods agree. A rule that we built on such steps called 22 of 50 published cases of selective deposition rightly (44%), where always saying “no selectivity” gets 25."], "members": [{"member": "AlN(0001), with NH₂ on three in four of the top Al atoms and NH₃ on the rest", "note": "BuPO₃H₂ → PC₄H₁₀O₃* + H*. A path with no barrier was found. No value is given, since a reaction is crossed far faster than any lasts, so that the rate would rest on what happens next."}, {"member": "Cu₂O(100) with 5.6 bridging OH per nm² (a model of copper's native oxide)", "note": "OH* + BuPO₃H₂ → O₂P(OH)Bu* + H₂O. In r²SCAN+rVV10 that rate is 10^4.3 s⁻¹."}, {"member": "Si(100)-(2×1), with one H on each dimer atom", "note": "Si–H* + BuPO₃H₂ → Si–O₂P(OH)Bu* + H₂. In r²SCAN+rVV10 that rate is 10^-3.8 s⁻¹. Our H-terminated Si(100) is taken to keep all its H, but a dimer's loss of H₂ costs only 2.2 eV on average in r²SCAN+rVV10. So a hot face has some bare dimers, whose reactions are left out, and can outweigh those that are given.", "r²SCAN+rVV10": 1.75, "rev-vdW-DF2": 1.75, "optB88-vdW": 1.63, "HSE06-D3(BJ)": 1.69, "ωB97M-V": 1.93}, {"member": "TiN(111), with a full layer of O in the places of the next N, and H on one O in three", "note": "OH* + BuPO₃H₂ → O₂P(OH)Bu* + H₂O. Its top is no saddle, but a structure on the way that stands in for one, so it's rough. In r²SCAN+rVV10 that rate is 10^-12.7 s⁻¹. Our oxidised TiN ends in a closed, ordered layer, in which each O is bonded to three Ti, with no terminal OH or open Ti. In r²SCAN+rVV10 at 250 °C, eight inhibitors reacted 3 to 26 decades more slowly on it than on our amorphous TiO₂, so a real, disordered oxide on TiN may be far more reactive.", "rev-vdW-DF2": 2.81, "optB88-vdW": 2.65}, {"member": "a disordered RuO₂ layer on Ru(0001), with 3.8 OH per nm² (a model of ruthenium's native oxide)", "note": "OH* + BuPO₃H₂ → O₂P(OH)Bu* + H₂O. In r²SCAN+rVV10 its products lie 0.69 eV above that top, which can matter more to its rate. In r²SCAN+rVV10 that rate is 10^4.3 s⁻¹. Even unreacted, the molecule stays bound for over a second. The search for poses also met a reacted state (BuPO₃H₂ → PC₄H₁₀O₃* + H*) at about -2.7 eV in r²SCAN+rVV10, below the bound molecule and every product on the surface that is given. No path to it is given, so the molecule may be held more firmly than these values and rates suggest."}, {"member": "amorphous Al₂O₃ with 7.2 OH per nm²", "note": "OH* + BuPO₃H₂ → O₂P(OH)Bu* + H₂O. In r²SCAN+rVV10 its products lie 0.72 eV above that top, which can matter more to its rate. In r²SCAN+rVV10 that rate is 10^4.3 s⁻¹. Even unreacted, the molecule stays bound for over a second."}, {"member": "amorphous MoO₃ with 4.1 OH per nm² (a model of molybdenum's native oxide)", "note": "OH* + BuPO₃H₂ → O₂P(OH)Bu* + H₂O. A path with no barrier was found. Its path starts from a shallow minimum 0.39 eV above the bound molecule in r²SCAN+rVV10, so a molecule that has settled needs at least that much. Its rate has the by-product leave before the product takes its settled form, which has more bonds to the face. If the two go together, the reaction may last more readily than its rate says, by up to 2.0 decades in r²SCAN+rVV10 at 250 °C. In r²SCAN+rVV10 that rate is 10^1.6 s⁻¹. D3's coefficients for Mo switch near these structures, by a step of about 0.17 eV for each such atom, so HSE06-D3(BJ)'s values are less sure.", "rev-vdW-DF2": 1.16, "optB88-vdW": 1.09, "HSE06-D3(BJ)": 0.98, "ωB97M-V": 1.05}, {"member": "amorphous SiO₂ with 4.1 OH per nm²", "note": "OH* + BuPO₃H₂ → O₂P(OH)Bu* + H₂O. Another reaction is quicker, but mostly turns back (BuPO₃H₂ → O₂P(OH)Bu* + H*, by O–H scission, opening one of the face's Si–O bonds). In r²SCAN+rVV10 that rate is 10^1.2 s⁻¹.", "r²SCAN+rVV10": 1.23, "rev-vdW-DF2": 1.36, "HSE06-D3(BJ)": 1.25, "ωB97M-V": 1.27}, {"member": "amorphous Ta₂O₅ with 4.7 OH per nm²", "note": "BuPO₃H₂ → PC₄H₁₀O₃* + H*. A path with no barrier was found. Its path starts from a shallow minimum 0.23 eV above the bound molecule in r²SCAN+rVV10, so a molecule that has settled needs at least that much. In r²SCAN+rVV10 that rate is 10^4.3 s⁻¹. Even unreacted, the molecule stays bound for over a second."}, {"member": "amorphous TiO₂ with 4.1 OH per nm²", "note": "OH* + BuPO₃H₂ → O₂P(OH)Bu* + H₂O. A path with no barrier was found. Bonds other than its own changed too, and the energies include that. In r²SCAN+rVV10 that rate is 10^4.3 s⁻¹."}, {"member": "amorphous WO₃ with 4.1 OH per nm² (a model of tungsten's native oxide)", "note": "OH* + BuPO₃H₂ → O₂P(OH)Bu* + H₂O. Its top is no saddle, but a structure on the way that stands in for one, so it's rough. Another reaction is quicker, but mostly turns back (BuPO₃H₂ → PC₄H₁₁O₃(H)*, with what it took from the face in brackets). In r²SCAN+rVV10 that rate is 10^1.7 s⁻¹. D3's coefficients for W switch near these structures, by a step of about 0.13 eV for each such atom, so HSE06-D3(BJ)'s values are less sure.", "r²SCAN+rVV10": 1.17, "rev-vdW-DF2": 1.3, "HSE06-D3(BJ)": 1.16, "ωB97M-V": 1.23}, {"member": "bare Co(0001)", "note": "BuPO₃H₂ → O₂P(OH)Bu* + H*, by O–H scission. In r²SCAN+rVV10 that rate is 10^4.3 s⁻¹. Its cell is the wider one."}, {"member": "bare Cu(111)", "note": "BuPO₃H₂ → O₂P(OH)Bu* + H*, by O–H scission. In r²SCAN+rVV10 that rate is 10^4.3 s⁻¹. By r²SCAN+rVV10 at 250 °C its H could return within a second, so its rate holds only if that H is carried off. Its cell is the wider one.", "rev-vdW-DF2": 1.04, "optB88-vdW": 0.95}, {"member": "bare Mo(110)", "note": "BuPO₃H₂ → O₂P(OH)Bu* + H*, by O–H scission. In r²SCAN+rVV10 that rate is 10^4.3 s⁻¹. Even unreacted, the molecule stays bound for over a second."}, {"member": "bare Pt(111)", "note": "BuPO₃H₂ → O₂P(OH)Bu* + H*, by O–H scission. In r²SCAN+rVV10 that rate is 10^4.3 s⁻¹. By r²SCAN+rVV10 at 250 °C its H could return within a second, so its rate holds only if that H is carried off.", "rev-vdW-DF2": 0.93}, {"member": "bare Ru(0001)", "note": "BuPO₃H₂ → O₂P(OH)Bu* + H*, by O–H scission. In r²SCAN+rVV10 that rate is 10^4.3 s⁻¹."}, {"member": "bare TiN(100)", "note": "BuPO₃H₂ → O₂P(OH)Bu* + H*, by O–H scission, with the H going to the face's N. A path with no barrier was found. In r²SCAN+rVV10 that rate is 10^4.3 s⁻¹. The bound molecule's P has become five-fold, by a covalent bond to the face's N. The binding includes that addition, and no barrier to it was searched for."}, {"member": "bare W(110)", "note": "BuPO₃H₂ → O₂P(OH)Bu* + H*, by O–H scission. In r²SCAN+rVV10 that rate is 10^4.3 s⁻¹."}, {"member": "bare cubic TaN(100), distorted", "note": "BuPO₃H₂ → O₂P(OH)Bu* + H*, by O–H scission, with the H going to the face's N. A path with no barrier was found. In r²SCAN+rVV10 that rate is 10^4.3 s⁻¹. Even unreacted, the molecule stays bound for over a second. The bound molecule's P has become five-fold, by a covalent bond to the face's N. The binding includes that addition, and no barrier to it was searched for. Our TaN(100) has only three planes, which may be too few. "}, {"member": "hydroxylated monoclinic ZrO₂(-111), with 4.5 bridging OH per nm²", "note": "OH* + BuPO₃H₂ → O₂P(OH)Bu* + H₂O. A path with no barrier was found. In r²SCAN+rVV10 that rate is 10^4.3 s⁻¹. Even unreacted, the molecule stays bound for over a second. The face has rearranged under the bound molecule, in that 1 of its Zr–O bonds parted. The binding includes that, and no barrier to it was searched for."}, {"member": "methylated amorphous SiO₂ (a model of SiOCH), with 2.8 Si–CH₃ and 1.4 OH per nm²", "note": "OH* + BuPO₃H₂ → O₂P(OH)Bu* + H₂O. In r²SCAN+rVV10 that rate is 10^0.5 s⁻¹.", "r²SCAN+rVV10": 1.3, "rev-vdW-DF2": 1.42, "optB88-vdW": 1.24, "HSE06-D3(BJ)": 1.31, "ωB97M-V": 1.3}, {"member": "wurtzite CoO(0001) with 5.7 bridging OH per nm² (a model of cobalt's native oxide)", "note": "OH* + BuPO₃H₂ → O₂P(OH)Bu* + H₂O. A path with no barrier was found. In r²SCAN+rVV10 that rate is 10^4.3 s⁻¹. Even unreacted, the molecule stays bound for over a second. On the cobalt oxide, rev-vdW-DF2 and optB88-vdW nearly close the slab's gap (to 0.1 and 0.2 eV, against 0.9 in r²SCAN+rVV10 and 2.6 in HSE06-D3(BJ)), so their values there deserve less trust. For two layers' loss by heat they put the products 0.4 to 1.1 eV (18 to 36%) below r²SCAN+rVV10's, where HSE06-D3(BJ) put them 0.3 eV above."}]}, {"quantity": "the fastest reaction's barrier from the bound molecule, in eV", "methods_and_checks": ["Plane-wave PAW DFT on slabs in the DFT code. Learned potentials proposed the structures, r²SCAN+rVV10 converged them, and any other method is a single point on those. Energies have no zero-point terms. The fastest of the searched reactions is taken for each member, by transition-state theory at 250 °C and 10 Pa, so its sort can change along the series. No rate can exceed the gas's collisions with a site. A star marks what is bound to the surface, and an amorphous face is one small patch, whose sites may not be typical. A product can fall back until its by-product leaves, or until a further step uses it up, which is assumed to take a second. An H atom that splits off an arriving molecule on a metal is assumed not to return. This method's transition states missed our check against measurements: r²SCAN+rVV10 put 18 of 19, mostly of small molecules on silicon and metals, lower against the gas than experiments do, and was off by 0.38 eV on average (76% of their mean size, or 3.7 decades in a rate at 250 °C), and rev-vdW-DF2 by 0.30 eV (59%). A second check judged r²SCAN+rVV10's mean errors by pass marks that we fixed beforehand. Its measurements are mostly of small molecules, and its desorptions mostly of weakly bound ones, near 200 K. The 55 free-energy barriers to desorption from metals were 22% off, mostly too high, which passes, but is no better than guessing one value for all (rev-vdW-DF2 was 30% off, mostly too low, and misses). Without Au and Ag r²SCAN+rVV10's error is 32%, which would miss. The 31 on bare oxides and graphite were 18% off, which passes (rev-vdW-DF2 was 29% off, and misses). The 20 prefactors of desorption were 1.5 decades off, mostly too high, which only just passes, but is no better than guessing one value for all. The 16 free-energy barriers to a first reaction on metals were 26% off, mostly too low, which misses (rev-vdW-DF2 was 26% off, mostly too low, and misses). The 14 free-energy barriers to a layer's decomposition on metals were 51% off, mostly too high, which misses, and is no better than guessing one value for all (rev-vdW-DF2 was 50% off, and misses). The worst was four times too high, in a perfect layer that left its fragments no free site, and 3 more layers gave no value. The 10 chances that a precursor reacts at a collision were 4.2 decades off, too high in 8, which misses, and is no better than guessing one value for all (rev-vdW-DF2 was 4.0 decades off, too high in 8, and misses). About half of those references are our estimates from the dose that saturates a face, whereas the calculation is for its best site. The 12 chances that H₂ or CH₄ reacts at a collision with a metal were 1.6 decades off, too high in 12, which passes (rev-vdW-DF2 was 1.0 decades off, too high in 10, and passes). The 43 full layers' densities were 27% off, which misses. On metals the outcome was right for 42 of 43 molecules that react on heating, and 18 of 27 that leave whole, which misses. Another 5 of its slowest cases hadn't ended. No rate was checked for a precursor of Mo, Ru or Hf, on a native oxide, or for any precursor on a layer. These are calculated steps on ideal slabs, and no forecast of whether or where a film grows, even where the methods agree. A rule that we built on such steps called 22 of 50 published cases of selective deposition rightly (44%), where always saying “no selectivity” gets 25."], "members": [{"member": "Cu₂O(100) with 5.6 bridging OH per nm² (a model of copper's native oxide)", "note": "OH* + BuPO₃H₂ → O₂P(OH)Bu* + H₂O.", "r²SCAN+rVV10": 0.5, "rev-vdW-DF2": 0.49, "optB88-vdW": 0.52, "HSE06-D3(BJ)": 0.57}, {"member": "Si(100)-(2×1), with one H on each dimer atom", "note": "Si–H* + BuPO₃H₂ → Si–O₂P(OH)Bu* + H₂. Our H-terminated Si(100) is taken to keep all its H, but a dimer's loss of H₂ costs only 2.2 eV on average in r²SCAN+rVV10. So a hot face has some bare dimers, whose reactions are left out, and can outweigh those that are given.", "r²SCAN+rVV10": 0.83, "rev-vdW-DF2": 0.82, "optB88-vdW": 0.88, "ωB97M-V": 1.15}, {"member": "TiN(111), with a full layer of O in the places of the next N, and H on one O in three", "note": "OH* + BuPO₃H₂ → O₂P(OH)Bu* + H₂O. Its top is no saddle, but a structure on the way that stands in for one, so it's rough. Our oxidised TiN ends in a closed, ordered layer, in which each O is bonded to three Ti, with no terminal OH or open Ti. In r²SCAN+rVV10 at 250 °C, eight inhibitors reacted 3 to 26 decades more slowly on it than on our amorphous TiO₂, so a real, disordered oxide on TiN may be far more reactive.", "r²SCAN+rVV10": 2.41, "rev-vdW-DF2": 2.46, "optB88-vdW": 2.38}, {"member": "a disordered RuO₂ layer on Ru(0001), with 3.8 OH per nm² (a model of ruthenium's native oxide)", "note": "OH* + BuPO₃H₂ → O₂P(OH)Bu* + H₂O. In r²SCAN+rVV10 its products lie 0.69 eV above that top, which can matter more to its rate. The search for poses also met a reacted state (BuPO₃H₂ → PC₄H₁₀O₃* + H*) at about -2.7 eV in r²SCAN+rVV10, below the bound molecule and every product on the surface that is given. No path to it is given, so the molecule may be held more firmly than these values and rates suggest.", "r²SCAN+rVV10": 0.52, "rev-vdW-DF2": 0.58, "optB88-vdW": 0.61}, {"member": "amorphous Al₂O₃ with 7.2 OH per nm²", "note": "OH* + BuPO₃H₂ → O₂P(OH)Bu* + H₂O. In r²SCAN+rVV10 its products lie 0.72 eV above that top, which can matter more to its rate.", "r²SCAN+rVV10": 0.49, "rev-vdW-DF2": 0.5, "optB88-vdW": 0.5, "HSE06-D3(BJ)": 0.46, "ωB97M-V": 0.41}, {"member": "amorphous SiO₂ with 4.1 OH per nm²", "note": "OH* + BuPO₃H₂ → O₂P(OH)Bu* + H₂O. Another reaction is quicker, but mostly turns back (BuPO₃H₂ → O₂P(OH)Bu* + H*, by O–H scission, opening one of the face's Si–O bonds).", "r²SCAN+rVV10": 0.97, "rev-vdW-DF2": 1.0, "optB88-vdW": 1.03, "HSE06-D3(BJ)": 1.06, "ωB97M-V": 0.96}, {"member": "amorphous WO₃ with 4.1 OH per nm² (a model of tungsten's native oxide)", "note": "OH* + BuPO₃H₂ → O₂P(OH)Bu* + H₂O. Its top is no saddle, but a structure on the way that stands in for one, so it's rough. Another reaction is quicker, but mostly turns back (BuPO₃H₂ → PC₄H₁₁O₃(H)*, with what it took from the face in brackets). D3's coefficients for W switch near these structures, by a step of about 0.13 eV for each such atom, so HSE06-D3(BJ)'s values are less sure.", "r²SCAN+rVV10": 1.06, "rev-vdW-DF2": 1.14, "optB88-vdW": 1.08, "HSE06-D3(BJ)": 1.02, "ωB97M-V": 1.05}, {"member": "bare Co(0001)", "note": "BuPO₃H₂ → O₂P(OH)Bu* + H*, by O–H scission. Its cell is the wider one.", "r²SCAN+rVV10": 0.32, "rev-vdW-DF2": 0.32, "optB88-vdW": 0.34}, {"member": "bare Cu(111)", "note": "BuPO₃H₂ → O₂P(OH)Bu* + H*, by O–H scission. Its cell is the wider one.", "r²SCAN+rVV10": 0.63, "rev-vdW-DF2": 0.7, "optB88-vdW": 0.73}, {"member": "bare Mo(110)", "note": "BuPO₃H₂ → O₂P(OH)Bu* + H*, by O–H scission.", "r²SCAN+rVV10": 0.14, "rev-vdW-DF2": 0.13, "optB88-vdW": 0.14}, {"member": "bare Pt(111)", "note": "BuPO₃H₂ → O₂P(OH)Bu* + H*, by O–H scission.", "r²SCAN+rVV10": 0.66, "rev-vdW-DF2": 0.68, "optB88-vdW": 0.69}, {"member": "bare Ru(0001)", "note": "BuPO₃H₂ → O₂P(OH)Bu* + H*, by O–H scission.", "r²SCAN+rVV10": 0.26, "rev-vdW-DF2": 0.29, "optB88-vdW": 0.35}, {"member": "bare W(110)", "note": "BuPO₃H₂ → O₂P(OH)Bu* + H*, by O–H scission.", "r²SCAN+rVV10": 0.06, "rev-vdW-DF2": 0.11, "optB88-vdW": 0.15}, {"member": "methylated amorphous SiO₂ (a model of SiOCH), with 2.8 Si–CH₃ and 1.4 OH per nm²", "note": "OH* + BuPO₃H₂ → O₂P(OH)Bu* + H₂O.", "r²SCAN+rVV10": 0.79, "rev-vdW-DF2": 0.8, "optB88-vdW": 0.85, "HSE06-D3(BJ)": 0.85, "ωB97M-V": 0.78}]}]}